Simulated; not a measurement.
{"series": "CH3NC* → CH3N* + C*, on the clean faces of conductors", "what_changes": "the face", "about": "These values are gathered from the members' own records, and the series may have further members that aren't given here. A pair of members is compared in the methods that have both. The methods disagree on it if two put it in opposite orders, each by more than any stated margin, and it's otherwise too close to tell if one is within that margin. Signs are counted likewise. A percentage is null where the mean size is within the margin. Agreement between methods doesn't show that they're right.", "quantities": [{"quantity": "the reaction's energy, in eV", "methods_and_checks": ["Plane-wave PAW DFT. rev-vdW-DF2 made the structures and vibrations, from starts that learned potentials proposed, and r²SCAN+rVV10, optB88-vdW and RPBE are single points on those structures. optB88-vdW is close kin to rev-vdW-DF2, so their agreement shows little, and RPBE has no dispersion, so it binds large fragments too weakly. A star marks what is adsorbed. Each fragment is alone in its cell on a clean face, where a film that grows is crowded and rough. Energies are electronic, with no zero-point energy unless they say so. Against 9 binding energies of H, O and small molecules on Ru, Rh and Ir, derived from measurements, the mean absolute error was 0.33 eV (29% of the mean size) in rev-vdW-DF2, 0.49 (43%) in r²SCAN+rVV10, 0.33 (29%) in optB88-vdW and 0.29 (25%) in RPBE. In rev-vdW-DF2, all of them were too strong. RPBE's error is mostly that of NH₃ and two alkanes, which it binds too weakly or not at all. In rev-vdW-DF2, 7 differences between them of over 0.2 eV (0.61 on average) were 25% off, and 100% had the right sign. So rev-vdW-DF2 missed our pass mark (0.2 eV and 25%, with differences under 50% off and 85% right in sign). Trends between faces are barely tested. No measured case had a halogen, a precursor or a large ligand, or was on Mo or a compound."], "members": [{"member": "C49-TiSi₂(021)", "rev-vdW-DF2": -1.12, "r²SCAN+rVV10": -1.26, "optB88-vdW": -1.23, "RPBE": -1.06}, {"member": "Mo(321)", "rev-vdW-DF2": -0.62, "r²SCAN+rVV10": -0.72, "optB88-vdW": -0.63, "RPBE": -0.6}, {"member": "RuAl(100)", "rev-vdW-DF2": 0.48, "r²SCAN+rVV10": 0.47, "optB88-vdW": 0.4, "RPBE": 0.46}, {"member": "ScSi(010)", "rev-vdW-DF2": 0.56, "r²SCAN+rVV10": 0.59, "optB88-vdW": 0.54, "RPBE": 0.86}, {"member": "γ-TiAl(110)", "rev-vdW-DF2": -0.69, "r²SCAN+rVV10": -0.83, "optB88-vdW": -0.76, "RPBE": -0.5}], "agreement": {"margin": 0.05, "all methods but RPBE": {"on_each_member's_sign": {"agree": 5, "disagree": 0}, "on_each_pair's_order": {"agree": 10, "disagree": 0}}, "all methods": {"on_each_member's_sign": {"agree": 5, "disagree": 0}, "on_each_pair's_order": {"agree": 9, "disagree": 1}}, "r²SCAN+rVV10 against rev-vdW-DF2": {"on_each_member's_sign": {"agree": 5, "disagree": 0}, "on_each_pair's_order": {"agree": 10, "disagree": 0}, "mean_difference": -0.072, "mean_absolute_difference_as_percent_of_the_mean_size": 12.1, "mean_absolute_difference_in_changes_between_members_as_percent_of_their_mean_size": 10.4}, "optB88-vdW against rev-vdW-DF2": {"on_each_member's_sign": {"agree": 5, "disagree": 0}, "on_each_pair's_order": {"agree": 10, "disagree": 0}, "mean_difference": -0.058, "mean_absolute_difference_as_percent_of_the_mean_size": 8.4, "mean_absolute_difference_in_changes_between_members_as_percent_of_their_mean_size": 5.7}, "RPBE against rev-vdW-DF2": {"on_each_member's_sign": {"agree": 5, "disagree": 0}, "on_each_pair's_order": {"agree": 9, "disagree": 1}, "mean_difference": 0.11, "mean_absolute_difference_as_percent_of_the_mean_size": 17.0, "mean_absolute_difference_in_changes_between_members_as_percent_of_their_mean_size": 17.9}}}, {"quantity": "the barrier, as the rise from the reactants to the highest of them, the top and the products, in eV", "methods_and_checks": ["Plane-wave PAW DFT. rev-vdW-DF2 made the structures and vibrations, from starts that learned potentials proposed, and r²SCAN+rVV10, optB88-vdW and RPBE are single points on those structures. optB88-vdW is close kin to rev-vdW-DF2, so their agreement shows little, and RPBE has no dispersion, so it binds large fragments too weakly. A star marks what is adsorbed. Each fragment is alone in its cell on a clean face, where a film that grows is crowded and rough. Energies are electronic, with no zero-point energy unless they say so. Against 15 barriers of small molecules on Ru, Rh, Ir and NiAl, derived from measurements (three are those of functionals that match molecular beams, one of them RPBE), the mean absolute error was 0.41 eV (46% of the mean size) in rev-vdW-DF2, 0.50 (55%) in r²SCAN+rVV10, 0.35 (39%) in optB88-vdW and 0.16 (18%) in RPBE. On average rev-vdW-DF2 put the 7 from the gas 0.56 eV (77%) too low, the 5 splittings on the surface 0.29 eV (31%) too low and the 3 recombinations 0.28 eV (22%) too high. In rev-vdW-DF2, 29 differences between them of over 0.2 eV (0.87 on average) were 58% off, and 86% had the right sign. So rev-vdW-DF2 missed our pass mark (0.2 eV and 25%, with differences under 50% off and 85% right in sign). RPBE met it. Trends between faces are barely tested. No measured case had a halogen, a precursor or a large ligand, or was on Mo or a silicide."], "members": [{"member": "C49-TiSi₂(021)", "rev-vdW-DF2": 0.8, "r²SCAN+rVV10": 0.82, "optB88-vdW": 0.74, "RPBE": 0.84}, {"member": "Mo(321)", "rev-vdW-DF2": 0.8, "r²SCAN+rVV10": 0.84, "optB88-vdW": 0.8, "RPBE": 0.84}, {"member": "RuAl(100)", "rev-vdW-DF2": 1.29, "r²SCAN+rVV10": 1.34, "optB88-vdW": 1.21, "RPBE": 1.31}, {"member": "ScSi(010)", "rev-vdW-DF2": 1.23, "r²SCAN+rVV10": 1.25, "optB88-vdW": 1.15, "RPBE": 1.28}, {"member": "γ-TiAl(110)", "rev-vdW-DF2": 0.81, "r²SCAN+rVV10": 0.82, "optB88-vdW": 0.74, "RPBE": 0.9}], "agreement": {"margin": 0.05, "all methods but RPBE": {"on_each_member's_sign": {"agree": 5, "disagree": 0}, "on_each_pair's_order": {"agree": 7, "disagree": 0, "too_close_to_tell": 3}}, "all methods": {"on_each_member's_sign": {"agree": 5, "disagree": 0}, "on_each_pair's_order": {"agree": 6, "disagree": 1, "too_close_to_tell": 3}}, "r²SCAN+rVV10 against rev-vdW-DF2": {"on_each_member's_sign": {"agree": 5, "disagree": 0}, "on_each_pair's_order": {"agree": 7, "disagree": 0, "too_close_to_tell": 3}, "mean_difference": 0.028, "mean_absolute_difference_as_percent_of_the_mean_size": 2.8, "mean_absolute_difference_in_changes_between_members_as_percent_of_their_mean_size": 7.1}, "optB88-vdW against rev-vdW-DF2": {"on_each_member's_sign": {"agree": 5, "disagree": 0}, "on_each_pair's_order": {"agree": 7, "disagree": 0, "too_close_to_tell": 3}, "mean_difference": -0.058, "mean_absolute_difference_as_percent_of_the_mean_size": 5.9, "mean_absolute_difference_in_changes_between_members_as_percent_of_their_mean_size": 12.8}, "RPBE against rev-vdW-DF2": {"on_each_member's_sign": {"agree": 5, "disagree": 0}, "on_each_pair's_order": {"agree": 6, "disagree": 0, "too_close_to_tell": 4}, "mean_difference": 0.048, "mean_absolute_difference_as_percent_of_the_mean_size": 4.9, "mean_absolute_difference_in_changes_between_members_as_percent_of_their_mean_size": 10.6}}}]}